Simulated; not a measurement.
{"formula": "NdP", "space_group": "Fm-3m", "property": "orbital make-up of the electronic states", "method": {"name": "r²SCAN, with Löwdin's projections of the states", "program": "our DFT code", "known_error": "In our tests on 61 crystals, our DFT code and VASP agreed within 0.05 eV on a centre and 1 point on a share nine times in ten, but another choice of orbitals often changes a share by 10 to 60% of itself, and typically moves a centre by 0.1 eV, or by 0.3 for an early metal's d and 0.7 for a metal's p."}, "notes": ["Our DFT code projects the states on free atoms' orbitals, made orthogonal by Löwdin's method, and our own script averages over energy, so counts and shares are approximate.", "A shell's centre is the mean energy of the middle 80% of its filled states, over all its element's atoms, and its marks are the means around their 10% and 90% points. Its count includes its share of the bonds, so a formally empty shell has one too.", "Energies are from the Fermi level, and states are counted down to −17 eV. A shell may have gaps between its marks, so its centre is a mean and needn't be a level. Weight in a distant band can pull a mark far out, and the centre too.", "Densities of states are of both spins, and are converged to about 5%, except beside narrow peaks and in dips. Those at the Fermi level are averaged over about 0.1 eV, so beside a steep edge they take in its tail.", "The rest of the states lies in shells that aren't named, such as most elements' outer s, or in no orbital, as between the atoms. Most metals' empty p shells aren't projected on, so their neighbours' counts and shares take in part of that weight.", "The d shell of Nd is wide enough to take in part of the neighbours' states, so its weight in the filled states and at the Fermi level can be too high.", "The remaining notes are on the crystal's structure and ground state.", "Nd is calculated as trivalent, with its 4f electrons held in the core, so their moment and levels are left out. Its PAW file is pslibrary's, regenerated with an added f projector that was set by agreement with VASP."], "structure": {"cell": {"a": 5.907}, "sites": [["Nd", "4a", 0, 0, 0], ["P", "4b", 0.5, 0.5, 0.5]], "relaxed_in": "r²SCAN", "starting_structure": "a measured one from the Crystallography Open Database"}, "values": {"filled_shells": {"Nd 5d": {"electrons_per_atom": 2.0, "centre_eV": null, "lower_mark_eV": null, "upper_mark_eV": -1.1}, "P 3p": {"electrons_per_atom": 3.9, "centre_eV": -1.87, "lower_mark_eV": -3.0, "upper_mark_eV": -0.9}}, "states_at_the_fermi_level_per_eV_per_atom": 0.082, "mean_states_per_eV_per_atom_in_ranges_from_the_fermi_level": {"−1.5 to 0 eV": 0.53, "−0.3 to 0 eV": 0.079, "0 to 0.3 eV": 0.075, "0 to 1.5 eV": 0.18}, "shares_at_the_fermi_level_percent": {"P 3p": 55, "Nd 5d": 43, "the rest": 3}, "states_at_the_fermi_level_per_eV_per_atom_of_its_element": {"Nd 5d": 0.07, "P 3p": 0.089}}, "ground_state": {"method": "r²SCAN", "program": "our DFT code", "energy_above_hull_meV_per_atom": 0, "magnetic_order_without_4f_moments": "none"}, "notes_on_the_results": {"notes": ["Part of Nd 5d lies far down, among the s bands, which pull its lower mark down to −8.1 eV, and can pull its centre too, which comes out at −2.44 eV, so neither is given as a value.", "Within 1.5 eV of the Fermi level the density of states, per eV and atom and averaged over about 0.1 eV, is highest (1.32) at the lower end of that range. Within 1.5 eV of the Fermi level it is lowest (0.072) at −0.05 eV."]}, "run_times": {"this_property": ["Our DFT code, r²SCAN single point with density of states (2 atoms, 10×10×10 k-mesh, 19×19×19 k-mesh for the density of states): 5 s on 4 vCPUs (AMD EPYC)."]}}